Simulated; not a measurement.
{"formula": "TaN", "space_group": "I4_1md", "property": "infrared spectrum", "method": {"name": "r²SCAN, from the harmonic vibrations at Γ and the Born charges", "program": "dft", "known_error": "In our tests of r²SCAN on 200 measured infrared and Raman lines of 41 crystals, half of the frequencies were within 1.6% and nine in ten within 7%, soft ones worst, but no intensity was compared with a measurement."}, "notes": ["Only a few kinds of bond are examined in naming a mode's motion, so it may also stretch others.", "The lines are at their harmonic, transverse frequencies. Stability away from Γ wasn't calculated. Intensities are areas, averaged over directions and for a mole of the formula as it's written. A relative one has the largest as 100, and is null where symmetry forbids the line. Brackets give the direction of the field that is absorbed. Only the main shares of the kinetic energy are given.", "The values leave out spin–orbit coupling.", "The remaining notes are on the crystal's structure and ground state.", "With spin–orbit coupling a gap in r²SCAN is usually too narrow, so it needn't be nearer the real one than the gap without."], "values": {"infrared_active_lines": 4, "strongest_line_cm-1": 528, "its_intensity_km_per_mol": 740, "total_intensity_km_per_mol": 989, "highest_polar_longitudinal_frequency_cm-1": 579, "lines": [{"frequency_cm-1": 168, "symmetry": "E (⊥ c)", "relative_intensity": 0, "raman_active": true, "kinetic_energy": "Ta 98%"}, {"frequency_cm-1": 273, "symmetry": "B1", "relative_intensity": null, "raman_active": true, "kinetic_energy": "Ta 99%"}, {"frequency_cm-1": 528, "symmetry": "E (⊥ c)", "relative_intensity": 100, "raman_active": true, "kinetic_energy": "N 95%", "motion": "stretches Ta–N"}, {"frequency_cm-1": 529, "symmetry": "A1 (∥ c)", "relative_intensity": 18, "raman_active": true, "kinetic_energy": "N 93%", "motion": "stretches Ta–N"}, {"frequency_cm-1": 552, "symmetry": "E (⊥ c)", "relative_intensity": 16, "raman_active": true, "kinetic_energy": "N 96%", "motion": "stretches Ta–N"}, {"frequency_cm-1": 602, "symmetry": "B1", "relative_intensity": null, "raman_active": true, "kinetic_energy": "N 99%"}]}, "structure": {"cell": {"a": 2.901, "c": 10.239}, "sites": [["Ta", "4a", 0, 0, 0], ["N", "4a", 0, 0, 0.4185]], "relaxed_in": "r²SCAN", "starting_structure": "a calculated one from the Alexandria database"}, "ground_state": {"method": "r²SCAN", "program": "dft", "energy_above_hull_meV_per_atom": 60, "magnetic_order": "none"}, "notes_on_the_results": {"notes": ["By symmetry, the optical modes are 2B1, seen in Raman spectra alone; and A1 + 3E, seen in both Raman and infrared spectra.", "The Born charges, as means over directions and each element's atoms, are 1.98 for Ta and −1.98 for N. A line's dipole needn't follow from the mean Born charges, since their principal values run from 1.31 to 2.75 for Ta and from −2.93 to −1.31 for N.", "The remaining notes are on the crystal's structure and ground state.", "The crystal lies 60 meV per atom above another structure of this formula, a measured one (COD 2106407) in space group P-62m.", "At its size, the gap in r²SCAN is typically 20 to 40% too narrow, by our tests, and can be under half the real one."]}, "run_times": {"this_property": ["r²SCAN DFPT Γ-point phonons, permittivity and Born charges with their ground state (4 atoms, 512 k-points, 1,728-point k-mesh for the density and further k-points of its own for the field's response): 90 s on 4 vCPUs (Intel Xeon)."]}}